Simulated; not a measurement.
{"formula": "MnCrCl6", "space_group": "C2", "property": "relaxed structure and formation energy", "method": {"name": "r²SCAN+U+rVV10 (U = 1.7 eV on Mn and 1 eV on Cr)", "program": "dft", "known_error": "On oxides and halides with a U in our tests, it missed measured formation enthalpies by 0.03 eV per atom and volumes by 2% on average. Its competing phases and elements may have used any of our builds. Put on one zero, their energies agreed within 0.13 meV per atom in nine of ten, but about one magnetic run in fifty ended in another state."}, "notes": ["The hull is built from a list of measured and predicted phases of these elements, in the same method. Most of those were relaxed by a learned potential and then loosely by DFT, which in a few left the potential's cell as it was.", "The energies of the metals with a U, and of O₂, F₂ and Cl₂, each have a shift that is fitted to measured formation enthalpies.", "A label such as Cl1 counts that element's sites, in the structure's order.", "Through its 6 Cl, Mn shares edges with 3 Cr. Through its 6 Cl, Cr shares edges with 3 Mn.", "The formation energy is relative to Mn's fitted energy, Cr's fitted energy and Cl₂'s fitted energy.", "Our list of phases has no other structure of this formula, so none was compared.", "Its gap is called direct or indirect in the zone of the magnetic cell, which is twice as large as the crystal's primitive cell and folds its bands.", "In our tests on five chlorides and bromides, the gap in r²SCAN with a U was up to 1.5 eV too narrow.", "r²SCAN+U+rVV10 can choose the wrong magnetic order, or give one to a crystal that really has none."], "caution": "Some of these results are doubtful; see the notes after them.", "structure": {"cell": {"a": 5.949, "b": 10.573, "c": 6.039, "beta": 106.61}, "sites": [["Mn", "2a", 0, 0, 0], ["Cr", "2a", 0, 0.6681, 0], ["Cl", "4c", 0.221, 0.8247, 0.2327], ["Cl", "4c", 0.2429, 0.6554, 0.759], ["Cl", "4c", 0.2493, 0.5079, 0.2259]], "relaxed_in": "r²SCAN+U+rVV10 (U = 1.7 eV on Mn and 1 eV on Cr)", "before_relaxation": {"source": "a calculated one from the Open Quantum Materials Database", "space_group": "C2", "cell": {"a": 6.069, "b": 10.516, "c": 6.309, "beta": 108.72}, "sites": [["Mn", "2a", 0, 0, 0], ["Cr", "2a", 0, 0.6669, 0], ["Cl", "4c", 0.2156, 0.8301, 0.225], ["Cl", "4c", 0.2409, 0.6552, 0.776], ["Cl", "4c", 0.2494, 0.5145, 0.2237]]}}, "values": {"formation_energy_eV_per_atom": -1.327, "energy_above_hull_meV_per_atom": 13, "band_gap_eV": 0.52, "gap_is_direct": false, "least_direct_gap_eV": 0.63, "density_g_per_cm3": 2.92, "volume_Å3_per_atom": 22.75, "magnetic_order": "antiferromagnetic", "kind_of_order_is_decided_in_this_method": true, "net_moment_μB_per_formula_unit": 0.0, "dimensions_of_bonding": 2, "is_polar": true, "nearest_neighbours_Å": {"Mn–Cl": 2.29, "Cr–Cl": 2.32}, "neighbours": {"Mn": "6 Cl (2 at 2.29, 2 at 2.43 and 2 at 2.47 Å) [MnCl₆ octahedron, angles 83 to 95°]", "Cr": "6 Cl (2 at 2.32, 2 at 2.33 and 2 at 2.40 Å) [CrCl₆ octahedron, angles 86 to 94°]", "Cl1": "1 Cr at 2.32 Å and 1 Mn at 2.47 Å (Cr–Cl–Mn 94°)", "Cl2": "1 Cr at 2.33 Å and 1 Mn at 2.43 Å (Cr–Cl–Mn 94°)", "Cl3": "1 Mn at 2.29 Å and 1 Cr at 2.40 Å (Mn–Cl–Cr 95°)"}, "shortest_distances_of_other_pairs_Å": {"Mn–Cr": 3.46}, "lowest_mixture_of_other_formulas": [{"formula": "CrCl3", "space_group": "R-3", "share_of_atoms": 0.5, "formation_energy_eV_per_atom": -1.428, "structure_is_from": "the Materials Project"}, {"formula": "MnCl3", "space_group": "P-1", "share_of_atoms": 0.5, "formation_energy_eV_per_atom": -1.253, "structure_is_by_analogy": true}], "energy_above_that_mixture_meV_per_atom": 13}, "notes_on_the_results": {"notes": ["DFT reaches this structure both by itself and after a learned potential has taken the relaxation's first steps. No distortion of lower symmetry was looked for, except any that an order of spins or orbitals brings, so the crystal may be unstable against one.", "The strongest bonds, judged by their lengths, form layers, and the shortest contact between those is Cl–Cl at 3.59 Å.", "Occupations of the d shells' natural orbitals, out of 1 for each spin, with U = 1 eV on Cr and 1.7 eV on Mn: Mn, majority 1.00 × 3, 0.99, 0.62 and minority 0.23, 0.17, 0.06 × 2, 0.05; Cr, majority 0.99, 0.98, 0.97, 0.38, 0.37 and minority 0.26 × 2, 0.09 × 2, 0.08.", "The electrons with a U may settle in several states, and this is the lowest that a search found in this cell."]}, "run_times": {"relaxation_and_ground_state": ["The learned potential PET-OMat, first guess at the structure, which DFT may not use (8 atoms): 12 s on 4 vCPUs (AMD EPYC).", "r²SCAN+U+rVV10 single point, 15 runs (spin-polarised): from 14 s (8 atoms, 48 k-points) to 68 s (8 atoms, 60 k-points) on 4 vCPUs, summing to 7.0 min.", "r²SCAN+U+rVV10 single point, 20 runs (spin-polarised): from 7 s (8 atoms, 144 k-points, light settings) to 28 s (32 atoms, 40 k-points, light settings) on 16 vCPUs, summing to 4.3 min.", "r²SCAN+U+rVV10 search for the lowest filling of the orbitals, 3 runs (spin-polarised, light settings): from 23 s (8 atoms, 12 k-points) to 50 s (8 atoms, 18 k-points) on 4 vCPUs (AMD EPYC), summing to 97 s.", "r²SCAN+U+rVV10 relaxation, 6 runs (spin-polarised): from 11 s (8 atoms, 5×5×5 k-mesh, 2 steps) to 46 s (8 atoms, 80 k-points, 9 steps) on 16 vCPUs, summing to 2.6 min.", "r²SCAN+U+rVV10 single point with band energies, 2 runs (16 atoms, 120 k-points, spin-polarised): 22 s (bands at 49 k-points) and 53 s (bands at 119 k-points) on 16 vCPUs (AMD EPYC).", "Together these used 2.8 vCPU-hours."]}}